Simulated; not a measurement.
{"material": "amorphous Ge₁₄Te₄₆Se₄₀", "family": "selector and phase-change alloys", "design": {"base": "Te", "second": "Ge", "second_percent": 14, "third": "Se", "third_percent": 40, "fourth": null, "fourth_percent": 0}, "nominal_atomic_percent": {"Ge": 14.0, "Se": 40.0, "Te": 46.0}, "method": "One cell of this glass, which learned potentials quenched from the melt and DFT then relaxed. One cell's values scatter about the glass's. The melts were cooled under a load, which was chosen to bring six trial glasses near their measured densities. So fast a quench leaves more disorder than a real glass has, and the composition may really crystallise or unmix. VASP then calculated the cells in r²SCAN+rVV10 at one k-point, without spin. A cell counts as relaxed if no force is over 0.15 eV/Å. A learned potential proposes how the ions follow a strain or a field, and directions in which it slides are pinned. That can leave one cell's modulus a fifth too high. The moduli are Voigt's averages, an upper bound. Neighbours are counted within 0.4 Å of the sum of their covalent radii but not across four-membered rings, and their means are over the atoms. The mean bond length averages each kind of bond's median. The formation energy is from the elements' crystals and molecules, whose runs had their own cutoff and k-meshes, with no correction. The electrons' responses are plain r²SCAN's. The spectrum is of independent electrons on a finer mesh, with the empty bands raised by HSE06's shift. Tauc's line is fitted where α is 100,000 to 400,000 per cm. The index is at 1550 nm, from that spectrum alone. The index leaves out the defects' absorption, below the Tauc gap or under 0.25 eV in r²SCAN. A nearly gapless cell's index can be a fifth from the others'.", "check_against_measurements": {"summary": "Against measurements on chalcogenide films and glasses, this method's mean error, and its root-mean-square error in a change, were: density 3% low and 4% (32 cases, and 1 with no value); Young's modulus 14% low and 20% (32 cases); index 7% high and 11% (18 cases); dielectric constant κ 4% high and 24% (8 cases, and 2 with no value); Tauc gap 22% low and 29% (27 cases). Over amorphous materials of all sorts, they were 1% high and 2% for 50 bond lengths, and 1% high and 13% for 53 coordination numbers. Between like materials the Tauc gap did no better than predicting no change. There were too few cases to judge dielectric constant κ. No formation energy or thermal conductivity was compared.", "properties": {"density": {"bar": "met", "least_change_taken_as_resolved": "10%"}, "Young's modulus": {"bar": "missed, with an error in a change of 20%, against a bar of 13% and 44% for predicting no change", "least_change_taken_as_resolved": "22%"}, "refractive index": {"bar": "missed, with an error in a change of 11%, against a bar of 3.5% and 22% for predicting no change", "least_change_taken_as_resolved": "13%"}, "mean bond length": {"bar": "missed, with an error in a change of 2.7% among films, against a bar of 2% and 22% for predicting no change", "least_change_taken_as_resolved": "4%"}, "mean coordination number": {"bar": "missed, with an error in a change of 13% (15% among films), against a bar of 10% and 69% for predicting no change", "least_change_taken_as_resolved": "17%"}}, "failed": {"Tauc gap, between like materials": "an error in a change of 29%, against a bar of 9% and 24% for predicting no change"}}, "atoms_in_the_cell": {"Ge": 14, "Se": 40, "Te": 46}, "density_g_per_cm3": 5.055, "youngs_modulus_gpa": 16.872, "mean_coordination": 2.38, "mean_bond_length_angstrom": 2.576, "formation_energy_ev_per_atom": -0.02, "bulk_modulus_gpa": 15.852, "shear_modulus_gpa": 6.378, "failures": [], "structure_from_the_learned_potential": {"cubic_cell_side_angstrom": 14.86, "positions_angstrom": {"Ge": [[0.16, 12.265, 4.393], [1.015, 1.354, 14.071], [11.62, 3.464, 10.033], [9.267, 12.432, 10.221], [12.225, 11.483, 11.66], [10.766, 10.69, 1.613], [11.616, 8.259, 3.961], [12.101, 14.468, 5.349], [13.235, 2.728, 6.711], [0.472, 13.636, 11.696], [12.929, 2.893, 12.758], [9.406, 13.083, 3.059], [1.497, 14.16, 2.253], [10.469, 7.43, 0.254]], "Se": [[0.809, 10.018, 4.708], [7.101, 11.058, 6.641], [0.722, 2.436, 7.03], [13.539, 10.446, 13.314], [3.86, 3.546, 9.474], [1.717, 7.99, 12.916], [10.77, 11.442, 8.681], [1.175, 1.587, 1.571], [9.904, 9.656, 14.509], [13.553, 12.931, 10.263], [12.169, 0.752, 7.461], [14.309, 14.426, 13.721], [7.322, 13.876, 2.291], [7.83, 2.492, 13.99], [2.189, 11.981, 12.125], [12.591, 4.554, 8.15], [0.251, 3.512, 13.421], [8.978, 14.482, 9.145], [3.28, 13.289, 0.939], [1.728, 6.549, 14.743], [2.958, 0.995, 12.739], [9.319, 3.157, 9.671], [6.271, 10.277, 3.137], [1.868, 13.953, 4.603], [13.19, 6.847, 5.053], [14.394, 12.825, 2.141], [10.978, 13.023, 1.253], [6.257, 7.338, 1.296], [6.038, 1.007, 14.009], [7.651, 1.894, 6.644], [9.284, 10.728, 3.466], [11.446, 9.738, 10.207], [13.091, 12.366, 5.783], [9.736, 14.273, 5.072], [9.136, 6.007, 13.741], [12.752, 9.725, 2.466], [12.755, 1.539, 10.798], [12.026, 4.911, 11.886], [10.323, 12.695, 12.369], [10.626, 9.368, 5.84]], "Te": [[3.917, 0.453, 7.788], [8.284, 2.719, 2.009], [1.995, 11.441, 14.584], [14.754, 10.455, 8.854], [7.584, 7.475, 5.674], [3.066, 7.449, 9.362], [7.47, 9.172, 8.29], [4.186, 11.604, 9.502], [9.772, 6.865, 2.702], [1.771, 12.373, 8.183], [5.225, 14.53, 10.176], [11.345, 7.522, 7.452], [6.87, 13.708, 12.894], [1.423, 4.803, 6.41], [13.157, 0.904, 3.383], [0.564, 6.341, 9.249], [13.186, 8.083, 12.277], [9.457, 5.517, 6.417], [4.134, 5.411, 11.174], [1.273, 8.081, 1.966], [6.564, 11.753, 1.028], [4.257, 8.556, 12.586], [6.894, 6.071, 10.453], [4.517, 11.247, 6.638], [6.171, 5.296, 14.7], [0.858, 8.419, 7.211], [7.592, 3.625, 4.752], [11.677, 1.647, 14.654], [1.527, 0.916, 10.633], [14.301, 6.059, 2.807], [7.16, 10.908, 10.649], [5.091, 1.7, 2.169], [3.76, 10.234, 3.786], [8.768, 1.137, 11.301], [4.625, 9.19, 0.36], [2.285, 4.335, 3.755], [3.966, 3.788, 0.655], [5.05, 6.626, 6.43], [12.985, 6.812, 14.735], [3.493, 7.279, 4.168], [4.059, 2.423, 4.702], [6.036, 14.842, 6.057], [12.343, 3.36, 4.334], [6.134, 2.351, 10.431], [7.955, 7.844, 12.195], [10.781, 3.874, 1.172]]}}, "structure_relaxed_by_dft": {"cubic_cell_side_angstrom": 14.888, "positions_angstrom": {"Ge": [[0.176, 12.275, 4.39], [0.829, 1.426, 14.139], [11.507, 3.629, 9.823], [9.19, 12.786, 10.388], [12.171, 11.733, 11.665], [10.866, 10.734, 1.556], [11.785, 8.343, 3.956], [12.061, 14.447, 5.31], [13.222, 2.679, 6.6], [0.375, 13.74, 11.762], [12.72, 3.055, 12.652], [9.328, 12.969, 3.087], [1.483, 14.171, 2.223], [10.523, 7.528, 0.198]], "Se": [[0.845, 10.041, 4.727], [7.049, 11.127, 6.6], [0.643, 2.226, 6.994], [13.538, 10.7, 13.3], [5.152, 3.69, 9.471], [1.918, 7.86, 12.873], [10.688, 11.927, 8.73], [1.138, 1.597, 1.605], [10.006, 9.755, 14.448], [13.529, 13.12, 10.243], [12.065, 0.756, 7.39], [14.213, 14.497, 13.781], [7.151, 13.633, 2.452], [8.26, 1.184, 14.168], [2.184, 12.201, 12.187], [12.71, 4.574, 8.01], [14.876, 3.566, 13.525], [8.799, 0.063, 9.486], [3.29, 13.244, 0.974], [1.924, 6.509, 14.757], [2.799, 1.147, 12.803], [9.26, 3.507, 9.202], [6.245, 9.863, 3.087], [1.877, 13.978, 4.569], [13.397, 6.848, 4.917], [14.418, 12.809, 2.134], [10.942, 13.097, 1.318], [6.294, 6.881, 1.395], [5.964, 0.469, 14.062], [7.793, 1.957, 6.577], [9.318, 10.593, 3.336], [11.333, 10.093, 10.131], [13.196, 12.428, 5.846], [9.702, 14.091, 5.133], [9.122, 6.128, 13.781], [12.89, 9.793, 2.402], [12.491, 1.647, 10.719], [11.918, 5.078, 11.68], [10.316, 12.974, 12.494], [10.764, 9.426, 5.846]], "Te": [[4.026, 0.546, 7.821], [8.107, 2.749, 2.221], [2.025, 11.459, 14.58], [14.767, 10.526, 8.951], [7.707, 7.565, 5.617], [3.076, 7.432, 9.16], [7.683, 9.317, 8.259], [4.217, 11.649, 9.541], [9.931, 6.963, 2.682], [1.786, 12.375, 8.23], [5.073, 14.292, 10.203], [11.436, 7.577, 7.463], [6.183, 13.038, 12.965], [1.516, 4.573, 6.546], [13.097, 0.859, 3.324], [0.57, 6.299, 9.39], [13.289, 8.364, 12.211], [9.63, 5.618, 6.303], [4.521, 5.723, 11.147], [1.341, 8.009, 1.952], [6.5, 11.558, 1.013], [4.536, 8.469, 12.609], [7.241, 6.072, 10.523], [4.464, 11.16, 6.609], [6.14, 4.979, 14.667], [0.72, 8.36, 7.351], [7.5, 3.742, 4.755], [11.267, 1.82, 14.438], [1.37, 1.011, 10.7], [14.325, 5.991, 2.68], [7.271, 10.981, 10.623], [5.118, 1.585, 2.296], [3.778, 10.155, 3.854], [8.769, 1.794, 11.476], [4.929, 8.941, 0.433], [2.296, 4.278, 3.843], [3.952, 3.555, 0.673], [5.16, 6.823, 6.558], [13.034, 6.959, 14.571], [3.48, 7.19, 4.288], [4.066, 2.34, 4.818], [6.101, 0.076, 6.064], [12.302, 3.342, 4.234], [5.861, 2.236, 11.481], [8.122, 8.02, 12.224], [10.723, 3.971, 1.24]]}}, "run_times": ["melt and quench on a learned NEP in LAMMPS, and an anneal on PET-MAD-S 1.6, 6 runs (100 atoms): 646 to 1,475 s each on 4 vCPUs (AMD EPYC, Intel Xeon).", "r²SCAN+rVV10 relaxation in VASP, 6 runs (100 atoms): 677 to 3,347 s each on 16 vCPUs (AMD EPYC, Intel Xeon).", "r²SCAN response to a field in VASP, with no result, 3 runs: 173 to 7,558 s each on 16 vCPUs (AMD EPYC, Intel Xeon).", "r²SCAN+rVV10 elastic constants in VASP, 5 runs (100 atoms): 1,182 to 1,570 s each on 16 vCPUs (AMD EPYC, Intel Xeon).", "HSE06 levels in VASP, 4 runs (100 atoms): 212 to 310 s each on 16 vCPUs (AMD EPYC, Intel Xeon).", "r²SCAN optical spectrum in VASP, 4 runs (100 atoms): 616 to 1,163 s each on 16 vCPUs (AMD EPYC, Intel Xeon).", "r²SCAN response to a field in VASP (100 atoms): 5,000 s on 16 vCPUs (AMD EPYC).", "r²SCAN+rVV10 force constants in VASP (100 atoms): 926 s on 16 vCPUs (AMD EPYC).", "r²SCAN+rVV10 elastic constants in VASP, with no result: 388 s on 16 vCPUs (Intel Xeon)."]}